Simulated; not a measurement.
{"series": "Loss of AsH3 from MH2(AsH3) as a neutral molecule, in the gas", "what_changes": "the central atom, M", "about": "These values are gathered from the members' own records, and the series may have further members that aren't given here. A pair of members is compared in the methods that have both. The methods disagree on it if two put it in opposite orders, each by more than any stated margin, and it's otherwise too close to tell if one is within that margin. Signs are counted likewise. A percentage is null where the mean size is within the margin. Agreement between methods doesn't show that they're right.", "quantities": [{"quantity": "the reaction's enthalpy at 298 K, in kJ/mol", "methods_and_checks": ["Single points, in Gaussian bases, on PBE0-D3(BJ) structures, with shared vibrational and spin–orbit terms. CCSD(T) is in a triple-zeta basis, with MP2's correction to quadruple zeta. A member may never have been made. The check that follows covers only the members that are marked as within it. On 25 measured binding enthalpies of neutral ligands (mostly CO on transition metals, and amines and ethers on group 13), ωB97M-V is off by a mean of 13 kJ/mol (12%), and misses the marks that were set beforehand."], "members": [{"member": "SiH2(AsH3)", "note": "By the learned potential, SiH2(AsH3) has a rearranged form, with 1 As–H bond broken, that is about 175 kJ/mol lower. The values are for the intact form.", "ωB97M-V": 74.3, "PBE0-D3(BJ)": 99.7, "r²SCAN-D4": 97.2, "ωB97M(2)": 77.4, "CCSD(T)": 72.0}, {"member": "GeH2(AsH3)", "ωB97M-V": 61.5, "PBE0-D3(BJ)": 81.0, "r²SCAN-D4": 82.2, "ωB97M(2)": 67.9, "CCSD(T)": 63.8}, {"member": "SnH2(AsH3)", "ωB97M-V": 48.2, "PBE0-D3(BJ)": 60.7, "r²SCAN-D4": 60.0, "ωB97M(2)": 52.9, "CCSD(T)": 47.8}], "agreement": {"margin": 4.0, "all methods": {"on_each_member's_sign": {"agree": 3, "disagree": 0}, "on_each_pair's_order": {"agree": 3, "disagree": 0}}, "PBE0-D3(BJ) against ωB97M-V": {"on_each_member's_sign": {"agree": 3, "disagree": 0}, "on_each_pair's_order": {"agree": 3, "disagree": 0}, "mean_difference": 19.1, "mean_absolute_difference_as_percent_of_the_mean_size": 31.2, "mean_absolute_difference_in_changes_between_members_as_percent_of_their_mean_size": 49.4}, "r²SCAN-D4 against ωB97M-V": {"on_each_member's_sign": {"agree": 3, "disagree": 0}, "on_each_pair's_order": {"agree": 3, "disagree": 0}, "mean_difference": 18.5, "mean_absolute_difference_as_percent_of_the_mean_size": 30.1, "mean_absolute_difference_in_changes_between_members_as_percent_of_their_mean_size": 42.5}, "ωB97M(2) against ωB97M-V": {"on_each_member's_sign": {"agree": 3, "disagree": 0}, "on_each_pair's_order": {"agree": 3, "disagree": 0}, "mean_difference": 4.73, "mean_absolute_difference_as_percent_of_the_mean_size": 7.7, "mean_absolute_difference_in_changes_between_members_as_percent_of_their_mean_size": 12.6}, "CCSD(T) against ωB97M-V": {"on_each_member's_sign": {"agree": 3, "disagree": 0}, "on_each_pair's_order": {"agree": 3, "disagree": 0}, "mean_difference": -0.133, "mean_absolute_difference_as_percent_of_the_mean_size": 2.7, "mean_absolute_difference_in_changes_between_members_as_percent_of_their_mean_size": 17.6}}}, {"quantity": "the length of the bond that breaks, in Å", "methods_and_checks": ["Relaxed in PBE0-D3(BJ), in the DFT code. On 33 measured gas-phase bond lengths, PBE0-D3(BJ) is off by a mean of 0.009 Å (0.5%), and passes the marks that were set beforehand."], "members": [{"member": "SiH2(AsH3)", "PBE0-D3(BJ)": 2.419}, {"member": "GeH2(AsH3)", "PBE0-D3(BJ)": 2.527}, {"member": "SnH2(AsH3)", "PBE0-D3(BJ)": 2.784}]}]}